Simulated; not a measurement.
{"formula": "Sr2Ag4Ga3Al", "space_group": "P-4m2", "property": "electric field gradients and quadrupole couplings", "method": {"name": "r²SCAN", "program": "dft", "known_error": "In our tests on 74 crystals, 83 quadrupole couplings of various elements lay typically 10% from the measured ones, and within 25% four times in five, though small ones can be far off."}, "notes": ["The gradients are for atoms at rest. Vzz is the tensor's principal value of largest size. A coupling is the size of eQVzz/h, for the isotope's tabulated quadrupole moment Q (Stone, IAEA, INDC(NDS)-0833, 2021). A site's number counts its element's sites in the structure's order."], "structure": {"cell": {"a": 4.46, "c": 10.965}, "sites": [["Sr", "2g", 0, 0.5, 0.248], ["Ag", "1a", 0, 0, 0], ["Ag", "1b", 0.5, 0.5, 0], ["Ag", "2g", 0, 0.5, 0.6322], ["Ga", "1c", 0.5, 0.5, 0.5], ["Ga", "2g", 0, 0.5, 0.8725], ["Al", "1d", 0, 0, 0.5]], "relaxed_in": "r²SCAN", "starting_structure": "a calculated one from the Alexandria database"}, "values": {"sites": {"Sr": {"Vzz_1e21_V_per_m2": 1.3, "asymmetry": 0.48, "isotope": "87Sr", "quadrupole_coupling_size_MHz": 9.6, "highest_NQR_line_MHz": 1.57}, "Ag1": {"Vzz_1e21_V_per_m2": 2.35, "asymmetry": 0.0}, "Ag2": {"Vzz_1e21_V_per_m2": 2.26, "asymmetry": 0.0}, "Ag3": {"Vzz_1e21_V_per_m2": 0.37, "asymmetry": 0.07}, "Ga1": {"Vzz_1e21_V_per_m2": -3.13, "asymmetry": 0.0, "isotope": "69Ga", "quadrupole_coupling_size_MHz": 13.0, "highest_NQR_line_MHz": 6.48}, "Ga2": {"Vzz_1e21_V_per_m2": 0.41, "asymmetry": 0.3, "isotope": "69Ga", "quadrupole_coupling_size_MHz": 1.68, "highest_NQR_line_MHz": 0.854}, "Al": {"Vzz_1e21_V_per_m2": -1.53, "asymmetry": 0.0, "Vzz_axis": "along c", "isotope": "27Al", "quadrupole_coupling_size_MHz": 5.42, "highest_NQR_line_MHz": 1.63}}}, "ground_state": {"method": "r²SCAN", "program": "dft", "energy_above_hull_meV_per_atom": 57, "magnetic_order": "none"}, "notes_on_the_results": {"notes": ["By Löwdin's projections, Al's p orbital along the axis of Vzz holds 0.89 electrons, and the two across it 0.70 each on average. These counts move charge from anions to cations, so they compare only between sites with like neighbours, and to about 0.03 electron. In our tests an imbalance of under 0.2 electron followed the gradient poorly.", "At Sr, Ag1, Ag2, Ag3, Ga1 and Ga2, a coarser mesh of k-points may change the gradient by up to a quarter, or by 0.04 × 10²¹ V/m² where it is small."]}, "run_times": {"this_property": ["r²SCAN single point with electric field gradients (10 atoms, 1,960 k-points): 29 s on 16 vCPUs (AMD EPYC).", "r²SCAN single point with electric field gradients (10 atoms, 784 k-points): 54 s on 4 vCPUs (AMD EPYC).", "r²SCAN single point (10 atoms, 384 k-points): 30 s on 4 vCPUs (AMD EPYC).", "Together these used 13 vCPU-minutes."]}}